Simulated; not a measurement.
{"formula": "YRh4B4", "space_group": "P4_2/nmc", "property": "phonon-limited electrical resistivity", "method": {"name": "Harmonic phonons and their coupling to the electrons by linear response in r²SCAN, without spin–orbit coupling, and then the Boltzmann equation, whose result our own script scales to the converged plasma energy", "program": "dft", "known_error": "In our tests it gave 0.35 to 1.6 times the measured resistivities of 37 compounds, and typically 0.85 times."}, "notes": ["The mesh of phonons stands for a supercell 13 Å wide. The electrons' smearing of 0.4 eV, with which the phonons were calculated, can hide a weak charge-density wave. For the sums over the Fermi surface, the phonons and their coupling were interpolated onto a much denser mesh.", "The resistivity that is given without an axis is the inverse of the conductivity's mean over directions, the mean free path is a mean too, and the plasma energy a root mean square.", "In our tests on 20 superconductors, λ in r²SCAN was typically 1.5 times the value inferred from experiment.", "The remaining notes are on the crystal's structure and ground state.", "A real form can lie above another if it is made at high pressure or temperature. DFT can also misrank two forms, as r²SCAN puts rutile above anatase, and hcp Co above bcc."], "caution": "Some of these results are doubtful; see the notes after them.", "values": {"resistivity_300K_microohm_cm": 74, "resistivity_by_axis_300K_microohm_cm": {"a": 66, "c": 99}, "resistivity_rise_300K_percent_per_K": 0.38, "resistivity_77K_microohm_cm": 11, "resistivity_of_8nm_wire_along_best_of_three_axes_300K_microohm_cm": 79, "current_weighted_mean_free_path_300K_nm": 2.0, "drude_lifetime_300K_fs": 4.5, "electronic_thermal_conductivity_by_wiedemann_franz_300K_W_per_m_K": 9.9, "plasma_energy_eV": 3.8, "plasma_energy_by_axis_eV": {"a": 4.1, "c": 3.2}, "root_mean_square_fermi_speed_1e6_m_per_s": 0.36, "states_of_both_spins_at_fermi_level_per_eV_per_atom": 0.5, "electron_phonon_coupling_lambda": 1.04, "transport_electron_phonon_coupling": 1.07, "phonon_energy_below_which_half_of_the_transport_coupling_lies_meV": 15, "phonon_energy_below_which_half_of_the_resistivity_at_77K_lies_meV": 13}, "measured": ["Measured: electron–phonon coupling constant 0.69 (by McMillan's formula, from Tc and Debye temperature)."], "structure": {"origin_choice": 2, "cell": {"a": 5.309, "c": 7.416}, "sites": [["Y", "2a", 0.75, 0.25, 0.75], ["Rh", "8g", 0.25, 0.5016, 0.6047], ["B", "8g", 0.25, 0.0799, 0.9003]], "relaxed_in": "r²SCAN", "starting_structure": "a measured one from the Crystallography Open Database"}, "ground_state": {"method": "r²SCAN", "program": "dft", "energy_above_hull_meV_per_atom": 19, "magnetic_order": "none"}, "notes_on_the_results": {"notes": ["The density of states is averaged over much less than 0.1 eV, and a mean over that range differs from it.", "In μΩ cm, the resistivity is 1207 times the transport coupling, λ_tr, over the square of the plasma energy in eV, times 0.92 for how fully 300 K excites the phonons, and times 0.91 for the rest: the current favours the states that scatter least, and the bands change within kT of the Fermi level. The rise with temperature and the value at 77 K are by Ziman's formula, which at 77 K lay 10 to 80% above the full Boltzmann equation in our tests.", "The mean free path is so short that a real crystal's resistivity would begin to saturate, below the value given. The wire is a square one along a, the best of three directions at right angles, whose walls scatter every electron diffusely. Wires in other directions may differ: in our two tests on cubic metals, they gave up to 7% more in NiAl, and about twice as much in ReO₃.", "The mean free path isn't scaled to the converged plasma energy, and its convergence with the mesh for the Fermi surface wasn't checked. With an eighth of the points on the mesh for the Fermi surface, the resistivity comes out 1% lower, and the wire's differs by 1%. The density of states on the mesh for the Fermi surface is 4% above the converged one, so λ is probably about as much too high. The figure that is given for the states at the Fermi level is the converged one, and not the mesh's. The phonons' own mesh wasn't refined. At q = (0, 0, 0.5), q = (0.5, 0, 0.5) and q = (0.5, 0.5, 0.5) in the reciprocal axes of the cell that is given, where a distortion would double the primitive cell, the phonons are merely interpolated, so an instability there could be missed.", "The remaining notes are on the crystal's structure and ground state.", "Another structure of this formula, one built by analogy with a form of YIr₄B₄, in space group P4_2/n, lies 13 meV per atom below the crystal."]}, "run_times": {"this_property": ["r²SCAN single point (18 atoms, 75 k-points): 7 s on 4 vCPUs (AMD EPYC).", "r²SCAN single point (18 atoms, 490 k-points): 12 s on 16 vCPUs (AMD EPYC).", "r²SCAN relaxation (18 atoms, 245 k-points, 2 steps): 10 s on 16 vCPUs (AMD EPYC).", "r²SCAN DFPT electron–phonon coupling with its ground state, Boltzmann resistivity and Eliashberg equations (18 atoms, 216 k-points, 8-point q-mesh, 4,096-point fine k- and q-mesh): 1.7 h on 60 vCPUs (Intel Xeon).", "Together these used 104 vCPU-hours."]}}